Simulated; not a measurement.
{"formula": "Ag2CrO2(PO4)", "space_group": "C2/m", "property": "relaxed structure and formation energy", "method": {"name": "r²SCAN", "program": "dft", "known_error": "On oxides and halides in our tests, it missed measured formation enthalpies by 0.07 eV per atom and volumes by 1% on average. Its competing phases and elements may have used any of our builds. Put on one zero, their energies agreed within 0.13 meV per atom in nine of ten, but about one magnetic run in fifty ended in another state."}, "notes": ["The hull is built from a list of measured and predicted phases of these elements, in the same method. Most of those were relaxed by a learned potential and then loosely by DFT, which in a few left the potential's cell as it was.", "In our tests the cohesive energies of 22 transition metals missed by 0.4 eV per atom on average, and a compound carries its elements' errors in proportion.", "A label such as O1 counts that element's sites, in the structure's order.", "Our list of phases has no other structure of this formula, so none was compared.", "Its gap is called direct or indirect in the zone of the magnetic cell, which is twice as large as the crystal's primitive cell and folds its bands.", "r²SCAN can choose the wrong magnetic order, or give one to a crystal that really has none."], "caution": "Some of these results are doubtful; see the notes after them.", "values": {"formation_energy_eV_per_atom": -1.569, "energy_above_hull_meV_per_atom": 53, "cohesive_energy_eV_per_atom": 4.53, "band_gap_eV": 0.71, "gap_is_direct": true, "least_direct_gap_eV": 0.71, "density_g_per_cm3": 5.37, "volume_Å3_per_atom": 12.19, "magnetic_order": "antiferromagnetic", "kind_of_order_is_decided_in_this_method": false, "net_moment_μB_per_formula_unit": 0.0, "dimensions_of_bonding": 3, "is_polar": false, "nearest_neighbours_Å": {"P–O": 1.53, "Cr–O": 1.59, "Ag–O": 2.21}, "neighbours": {"Ag": "6 O at 2.21 to 3.00 Å and 2 Ag at 2.97 and 3.10 Å [1 more O at 3.14 Å]", "Cr": "6 O (2 at 1.59 to 1.74 and 4 at 1.95 to 2.18 Å, the nearest two 109° apart) [CrO₆ octahedron, uneven bonds, angles 74 to 109°]", "P": "4 O (3 at 1.53 and 1 at 1.56 Å)", "O1": "2 Cr at 1.74 and 2.18 Å and 2 Ag at 2.29 Å", "O2": "1 Cr at 1.59 Å and 2 Ag at 2.81 Å", "O3": "1 P at 1.56 Å, 1 Cr at 2.05 Å (P–O–Cr 123°) and 2 Ag at 2.45 Å", "O4": "1 P at 1.53 Å and 4 Ag (2 at 2.21 and 2 at 3.00 Å)", "O5": "1 P at 1.53 Å, 1 Cr at 1.95 Å (P–O–Cr 135°) and 1 Ag at 2.59 Å"}, "shortest_distances_of_other_pairs_Å": {"Cr–Cr": 3.04, "Ag–Cr": 3.29}, "lowest_mixture_of_other_formulas": [{"formula": "AgCrP2O7", "space_group": "P2_1/c", "share_of_atoms": 0.44, "formation_energy_eV_per_atom": -2.145, "structure_is_by_analogy": true}, {"formula": "Ag2CrO4", "space_group": "Pnma", "share_of_atoms": 0.42, "formation_energy_eV_per_atom": -1.17, "structure_is_from": "the Materials Project"}, {"formula": "Ag2PO4", "space_group": "Fddd", "share_of_atoms": 0.14, "formation_energy_eV_per_atom": -1.335, "structure_is_by_analogy": true}], "energy_above_that_mixture_meV_per_atom": 53}, "structure": {"cell": {"a": 12.199, "b": 6.316, "c": 6.332, "beta": 91.31}, "sites": [["Ag", "8j", 0.1041, 0.2547, 0.1262], ["Cr", "4i", 0.1186, 0, 0.5796], ["P", "4i", 0.3458, 0, 0.3437], ["O", "4i", 0.0088, 0, 0.3035], ["O", "4i", 0.2121, 0, 0.7589], ["O", "4i", 0.2183, 0, 0.3238], ["O", "4i", 0.3939, 0, 0.1224], ["O", "8j", 0.1162, 0.3042, 0.5317]], "relaxed_in": "r²SCAN", "before_relaxation": {"source": "a calculated one from the Open Quantum Materials Database", "space_group": "C2/m", "cell": {"a": 12.203, "b": 6.35, "c": 6.198, "beta": 90.74}, "sites": [["Ag", "8j", 0.125, 0.2494, 0.1086], ["Cr", "4i", 0.114, 0, 0.5683], ["P", "4i", 0.3521, 0, 0.3505], ["O", "4i", 0.017, 0, 0.299], ["O", "4i", 0.2044, 0, 0.7757], ["O", "4i", 0.2243, 0, 0.315], ["O", "4i", 0.4087, 0, 0.1294], ["O", "8j", 0.1154, 0.3049, 0.5183]]}}, "notes_on_the_results": {"notes": ["DFT reaches this structure both by itself and after a learned potential has taken the relaxation's first steps. No distortion of lower symmetry was looked for, except any that an order of spins or orbitals brings, so the crystal may be unstable against one.", "In r²SCAN+U the crystal comes out ferromagnetic instead.", "Through its 6 O, Ag shares faces with 1 Ag and 1 Cr, edges with 3 Ag, and corners with 2 Cr and 4 P. Through its 6 O, Cr shares faces with 2 Ag, an edge with 1 Cr, and corners with 4 Ag and 3 P. Through its 4 O, P shares corners with 8 Ag and 3 Cr.", "The formation energy is relative to fcc Ag, antiferromagnetic bcc Cr, black P (measured enthalpies usually start from red P or else from white P, which lies higher) and O₂ molecules.", "The magnetic order is undecided, since the lowest states are too close to rank with confidence.", "The gap depends on the order: in r²SCAN and on the same k-points, another state, with a net moment of 1.0 μB per formula unit, has a gap that is 0.26 eV narrower.", "Without a U, the gap in r²SCAN of a compound with moments on an open d shell can be several times too narrow."]}, "run_times": {"relaxation_and_ground_state": ["The learned potential PET-OMat, first guess at the structure, which DFT may not use (20 atoms): 11 s on 4 vCPUs (AMD EPYC).", "r²SCAN single point, 7 runs (20 atoms): from 8 s (50 k-points, light settings) to 27 s (50 k-points, spin-polarised, light settings) on 4 vCPUs (Intel Xeon), summing to 2.2 min.", "r²SCAN single point, 21 runs (spin-polarised): from 9 s (20 atoms, 72 k-points, light settings) to 59 s (40 atoms, 108 k-points) on 16 vCPUs, summing to 6.6 min.", "r²SCAN relaxation, 5 runs (spin-polarised): from 12 s (20 atoms, 90 k-points, 2 steps) to 48 s (40 atoms, 50 k-points, 6 steps) on 16 vCPUs, summing to 2.2 min.", "r²SCAN single point with band energies, 2 runs (40 atoms, 108 k-points, spin-polarised): 61 s (bands at 29 k-points) and 2.0 min (bands at 155 k-points) on 16 vCPUs (AMD EPYC).", "Together these used 3.3 vCPU-hours."]}}